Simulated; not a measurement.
{"formula": "FeAsO4", "space_group": "P2_1/c", "property": "dielectric response", "method": {"name": "r²SCAN+U (U = 2.5 eV on Fe) finite displacements for the vibrations and the Born charges, by forces and Berry phases, and HSE06 perturbation theory for the electronic permittivity, at 0 K, in its magnetic order", "program": "dft", "known_error": "In our tests of this method on magnetic insulators in which HSE06 gave a value, most of them with a U, the electronic permittivity was typically 5% from the measured one (12 crystals, whose mean errors reached 10%), and the static one typically 7% (15, many measured at room temperature, whose mean errors reached 21%)."}, "notes": ["Perturbation theory here doesn't take r²SCAN with spin, so the electronic permittivity is HSE06's, on the same structure.", "The indices and the reflectance, at normal incidence, hold well below the gap and above the vibrations, and the polarisability is by Clausius and Mossotti's relation. A single permittivity is a mean over directions, and the single index and the reflectance follow from the mean electronic permittivity. The principal indices are listed lowest first, and the birefringence is their spread.", "Tensors have x along a and y in the plane of a and b, and a Born tensor is that of the atom at its site's listed position, with a row for each direction of the field. An element's sites are numbered in the structure's order.", "The listed frequencies are harmonic, at Γ and transverse, with each degenerate set given once. Stability away from Γ wasn't calculated.", "The remaining notes are on the crystal's structure and ground state.", "In our tests on oxides, the gap in r²SCAN with a U missed measured ones by 0.5 eV on average, and was about as often too wide as too narrow.", "r²SCAN+U can choose the wrong magnetic order, or give one to a crystal that really has none."], "caution": "The crystal's structure or ground state is in some doubt; see the notes after the results.", "structure": {"cell": {"a": 5.04, "b": 8.133, "c": 7.991, "beta": 113.24}, "sites": [["Fe", "4e", 0.0895, 0.0398, 0.3252], ["As", "4e", 0.3491, 0.7022, 0.5744], ["O", "4e", 0.1339, 0.6256, 0.0242], ["O", "4e", 0.2353, 0.5781, 0.3923], ["O", "4e", 0.308, 0.2365, 0.3673], ["O", "4e", 0.3268, 0.6038, 0.7524]], "relaxed_in": "r²SCAN+U (U = 2.5 eV on Fe)", "starting_structure": "a measured one from the Crystallography Open Database"}, "values": {"static_permittivity": 9.64, "electronic_permittivity": 3.71, "ionic_permittivity": 5.92, "refractive_index": 1.93, "principal_refractive_indices": [1.905, 1.929, 1.946], "birefringence": 0.041, "reflectance_below_the_gap": 0.1, "electronic_polarisability_Å3_per_formula_unit": 8.53, "static_permittivity_tensor": [[9.0, 0, -0.67], [0, 10.5, 0], [-0.67, 0, 9.42]], "electronic_permittivity_tensor": [[3.63, 0, 0], [0, 3.79, 0], [0, 0, 3.72]], "born_charges_e": [{"site": "Fe", "mean": 3.62, "tensor": [[3.55, 0.27, -0.19], [-0.67, 3.7, -0.31], [-0.3, 0.39, 3.61]]}, {"site": "As", "mean": 4.39, "tensor": [[4.21, 0.34, 0.13], [0.53, 4.57, -0.29], [0.26, 0.23, 4.4]]}, {"site": "O1", "mean": -2.1, "tensor": [[-1.96, -0.52, 0.41], [-0.61, -2.44, -0.56], [0.43, -0.42, -1.89]]}, {"site": "O2", "mean": -1.97, "tensor": [[-1.33, -0.1, -0.54], [-0.28, -1.65, -0.88], [-0.6, -0.76, -2.91]]}, {"site": "O3", "mean": -1.96, "tensor": [[-2.59, -1.11, -0.5], [-0.99, -2.11, -0.23], [-0.56, -0.46, -1.19]]}, {"site": "O4", "mean": -1.99, "tensor": [[-1.88, -0.69, 0.69], [-1.0, -2.07, 0.85], [0.78, 0.77, -2.02]]}], "infrared_active_frequencies_cm-1": [121, 131, 137, 151, 174, 197, 206, 208, 230, 243, 247, 253, 271, 274, 342, 347, 364, 380, 414, 418, 431, 437, 461, 495, 535, 711, 718, 827, 835, 892, 904, 916, 919], "permittivity_that_each_adds": [0.03, 0.17, 0.37, 0.0, 0.28, 0.01, 0.0, 0.15, 0.53, 0.43, 0.57, 0.18, 0.04, 0.36, 0.26, 0.0, 0.12, 0.39, 0.03, 0.19, 0.1, 0.05, 0.09, 0.51, 0.01, 0.24, 0.08, 0.18, 0.31, 0.18, 0.02, 0.03, 0.01], "other_optical_frequencies_cm-1": [85, 101, 103, 127, 142, 144, 150, 165, 181, 205, 217, 227, 231, 242, 262, 292, 308, 329, 345, 364, 382, 392, 438, 461, 467, 493, 499, 505, 798, 803, 830, 836, 841, 902, 914, 956], "highest_polar_longitudinal_frequency_cm-1": 990}, "ground_state": {"method": "r²SCAN+U", "program": "dft", "energy_above_hull_meV_per_atom": 0, "magnetic_order": "antiferromagnetic"}, "notes_on_the_results": {"notes": ["Of the 5.92 that the ions add to the mean permittivity, 0.57 comes from the vibration at 247 cm⁻¹ (kinetic energy 62% O and 36% Fe), 0.53 from that at 230 cm⁻¹ (80% O and 17% Fe) and 0.51 from that at 495 cm⁻¹ (86% O). The lowest vibration that adds 0.1 or more is at 131 cm⁻¹ (64% O, 19% Fe and 18% As), and adds 0.17. The polar vibrations' mean frequency, weighted by what each adds and taken over inverse squares, is 256 cm⁻¹.", "The lowest optical vibration's kinetic energy is 59% O and 36% As, and the highest one's 86% O and 13% As.", "The structure's symmetry forbids piezoelectricity.", "For comparison, the crystal was relaxed again and calculated wholly in PBEsol, with a U of 3.5 eV on Fe. Its volume there is 0.3% larger. That gives a mean electronic permittivity of 4.66 and a static one of 11.3, with the lowest vibration at 79 cm⁻¹. That relaxation, and any run in PBEsol with phonons or Berry phases, count in this record's times, but not in its values.", "The remaining notes are on the crystal's structure and ground state.", "A non-collinear magnetic order, of which none was calculated, is likely to be lower."]}, "run_times": {"this_property": ["r²SCAN+U finite-difference Γ-point phonons with their ground state (24 atoms, 60 k-points, spin-polarised): 40 min on 16 vCPUs (AMD EPYC).", "r²SCAN+U single point with Berry-phase polarisation, 37 runs (24 atoms, 96 k-points, spin-polarised): 2.0 to 3.4 min each on 16 vCPUs (AMD EPYC), summing to 93 min.", "HSE06 single point (24 atoms, 20 k-points, spin-polarised): 82 s on 16 vCPUs (AMD EPYC).", "HSE06 DFPT permittivity and Born charges with their ground state (24 atoms, 20 k-points, spin-polarised): 19 min on 32 vCPUs (AMD EPYC).", "PBEsol+U single point (24 atoms, 36 k-points, spin-polarised): 58 s on 4 vCPUs (AMD EPYC).", "PBEsol+U single point (24 atoms, 144 k-points, spin-polarised): 29 s on 16 vCPUs (AMD EPYC).", "PBEsol+U relaxation (24 atoms, 36 k-points, spin-polarised, 6 steps): 27 s on 16 vCPUs (AMD EPYC).", "PBEsol+U single point with band energies, 3 runs (24 atoms, 144 k-points, spin-polarised): from 33 s (bands at 18 k-points) to 63 s (bands at 89 k-points) on 16 vCPUs (AMD EPYC), summing to 2.2 min.", "PBEsol+U DFPT Γ-point phonons, permittivity and Born charges with their ground state (24 atoms, 60 k-points, 96-point k-mesh for the field's response in a reduced basis, spin-polarised): 53 min on 16 vCPUs (AMD EPYC).", "Together these used 61 vCPU-hours."]}}